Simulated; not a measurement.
{"formula": "CaMgIn2", "space_group": "P4/mmm", "property": "electric field gradients and quadrupole couplings", "method": {"name": "r²SCAN", "program": "dft", "known_error": "In our tests on 74 crystals, 83 quadrupole couplings of various elements lay typically 10% from the measured ones, and within 25% four times in five, though small ones can be far off."}, "notes": ["The gradients are for atoms at rest. Vzz is the tensor's principal value of largest size. A coupling is the size of eQVzz/h, for the isotope's tabulated quadrupole moment Q (Stone, IAEA, INDC(NDS)-0833, 2021).", "Spin–orbit coupling is left out, which can move the gradients at and beside In. In our tests it moved some heavy elements' by next to nothing, and Bi's in Bi₂Se₃ by over half."], "caution": "Some of these results are doubtful; see the notes after them.", "structure": {"cell": {"a": 3.659, "c": 7.518}, "sites": [["Ca", "1a", 0, 0, 0], ["Mg", "1b", 0, 0, 0.5], ["In", "2h", 0.5, 0.5, 0.2823]], "relaxed_in": "r²SCAN", "starting_structure": "a calculated one from the Alexandria database"}, "values": {"sites": {"Ca": {"Vzz_1e21_V_per_m2": -0.9, "asymmetry": 0.0, "isotope": "43Ca", "quadrupole_coupling_size_MHz": 0.889, "highest_NQR_line_MHz": 0.191}, "Mg": {"Vzz_1e21_V_per_m2": -0.15, "asymmetry": 0.0, "isotope": "25Mg", "quadrupole_coupling_size_MHz": 0.698, "highest_NQR_line_MHz": 0.209}, "In": {"Vzz_1e21_V_per_m2": -4.47, "asymmetry": 0.0, "Vzz_axis": "along c (towards a neighbouring In)", "isotope": "115In", "quadrupole_coupling_size_MHz": 83.5, "highest_NQR_line_MHz": 13.9}}}, "ground_state": {"method": "r²SCAN", "program": "dft", "energy_above_hull_meV_per_atom": 60, "magnetic_order": "none"}, "notes_on_the_results": {"notes": ["By Löwdin's projections, In's p orbital along the axis of Vzz holds 0.90 electrons, and the two across it 0.85 each on average. These counts move charge from anions to cations, so they compare only between sites with like neighbours, and to about 0.03 electron. In our tests an imbalance of under 0.2 electron followed the gradient poorly.", "At Ca and Mg, a coarser mesh of k-points may change the gradient by up to a quarter, or by 0.04 × 10²¹ V/m² where it is small."]}, "run_times": {"this_property": ["r²SCAN single point with electric field gradients (4 atoms, 9,680 k-points): 16 s on 16 vCPUs (Intel Xeon).", "r²SCAN single point with electric field gradients (4 atoms, 3,872 k-points): 30 s on 4 vCPUs (Intel Xeon).", "r²SCAN single point (4 atoms, 2,028 k-points): 26 s on 4 vCPUs (Intel Xeon).", "Together these used 8.0 vCPU-minutes."]}}